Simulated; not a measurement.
{"defect": "a dangling bond on Si, backed by three O", "passivant": "SH", "place": "5.9 Å into the amorphous SiO₂ from interface 1, Si(001) under nitrided SiO₂", "stack": "nitrided SiO₂ on Si(001)", "series": ["one dangling bond's passivants (at H148, a dangling bond on Si, backed by three O) in a stack of nitrided SiO₂ on Si(001), by the passivant", "SH on the dangling bonds in a stack of nitrided SiO₂ on Si(001)"], "model": "The clean cell has 262 atoms and is 12.2 × 12.2 Å in the plane. It repeats 18 Å of Si and 12 Å of amorphous SiO₂, with no vacuum. In the plane the Si has r²SCAN's lattice constant (a = 5.444 Å). The film is one small, fully bonded network of about 2.3 g/cm³, which stands in for the glass. It has six N atoms near interface 1 and three near interface 2, but its band edges and permittivity are taken as the pure oxide's. The channel's atoms with one, two and three bonds to O or N number 4, 4 and 2 at interface 1, and 4, 6 and 1 at interface 2. The cell is one of 48 networks that were annealed by switching bonds under a model of springs, with five H atoms on chosen sorts of site. The learned potential PET-MAD relaxed the lowest, and r²SCAN chose among eight for a low energy, a clean gap, a small field in the channel and a usual density. The cell was aged until 47 anneals and pushes with PET-MAD proposed nothing that r²SCAN put 0.01 eV lower. r²SCAN then relaxed its atoms and its period. A real interface has many local structures, and this is only one.", "method": "Plane-wave PAW DFT in our DFT code, with waves that fade out about a cutoff of 510 eV and end at 561, the one k-point (¼, ¼, ¼) and 0.01 eV of Gaussian smearing. The meta-GGA r²SCAN and the screened hybrid HSE06 each relaxed all the atoms, at a fixed lattice. The learned potential PET-MAD, which knows no charge, relaxed 11 starts of the bare defect and 50 with the passivant, and proposed their forms. Rough neutral single points, and then the relaxed states' orbitals, suggested which charges could be stable with the Fermi level between about -1.6 and 2.7 eV on HSE06's scale below. No charge past ±4 was tried, nor past ±2 in a cell that differs from the clean one only by an O atom or an added H. r²SCAN relaxed the likeliest forms, and any that were built by rule, with the charge +1, 0 or −1 when bare and 0 with the passivant. In each charge that the passivated one held, it also relaxed any new form among the lowest two that another learned potential found from those forms and 32 or more distortions. For the passivated defect that search had two rounds, whose starts and forms are counted together, repeats included. The second had more and other distortions, and handed up to twice as many forms to r²SCAN. HSE06 relaxed the lowest of them, and further starts. Each charge's lowest state was then solved again with a free spin and a search for lower electronic states. A charge counts only if it stays at the defect, and its periodic images are removed by this study's own solution of Komsa and Pasquarello's model for layered dielectrics. The single points are only of the charges that HSE06 holds. So small a cell can't show a shallow level. A layer's band edges are calculated apart, in the same functional on a k-mesh, and lined up by the potential at its inner atoms. They are the bulk material's, and lack a thin layer's confinement, though a monolayer's are those of the lone sheet. A crystal's have r²SCAN's shift from spin–orbit coupling, which nothing else has, and a glass's lie in the tails of its bands. No energy has vibrations or temperature.", "known_errors": "Against 10 measured activation energies of H₂'s reaction with dangling bonds and of the H's loss, with zero-point terms, HSE06 was 0.35 eV off on average (16% of their size). That missed our marks, but beat predicting no change between like cases. The others' mean misses were: HISS 0.36 eV (17%), r²SCAN 0.39 eV (18%). At the Si and Ge of a channel, its barriers counted from H₂ in the gas were on average 0.33 eV too low (21%), and its energies to free an H atom 0.48 eV too high (18%). Some of the measured barriers count from H₂ dissolved in the oxide, which could move that first error by 0.1 eV (6%) either way. Those are all in Si, SiGe, SiC or SiO₂, and no other material's, passivant's or step's energy was checked. r²SCAN's anharmonic X–H stretches were on average 2.6% from 12 measured ones, some of them on free surfaces. That failed our check, as it did no better between like cases than predicting no change. Against 10 measured levels of dangling bonds at Si and SiC under SiO₂, HSE06 was 0.58 eV off on average (28% of the gap). That failed our check, as it did no better between like cases than predicting no change. On Si its +1/0 levels were on average 0.31 eV too low (28%), and its 0/−1 levels 0.13 eV too high (12%). On SiC those of a C adatom over a second-layer C, which may not be the measured centre, were 2.01 eV too high (62%). Against 46 measured levels of main-group defects in bulk crystals, placed in the middle of such stacks' channels, HSE06 gave a value for 43, and was 0.13 eV off on average (7% of the gap). That missed our marks, but beat predicting no change between like cases. Against 24 measured levels of transition metals placed likewise, HSE06 was 0.18 eV off on average (13% of the gap). That passed our check. Against 9 measured levels in insulators, which are less surely assigned, HSE06 gave a value for 7, and was 0.54 eV off on average (8% of the insulator's calculated gap), mostly too low. That missed our marks, but beat predicting no change between like cases. Against 36 measured valence offsets at insulators, HSE06 was 0.73 eV off on average (36% of their size), mostly too low. That missed our marks, but beat predicting no change between like cases. HSE06's isotropic hyperfine couplings were a median of 22% from 9 measured ones. That missed our marks, but beat predicting no change between like cases. A 4×4 k-mesh moved r²SCAN's formation energies of seven defects by up to 0.03 eV (about 1%) in a stack on Si that is 12 Å wide, and a Si vacancy's by 0.18 eV (about 5%) in one of 11 Å. The search for forms had one round unless the method says two, and it can miss a lower one, above all in a glass. After one round, a harder search put some charge over 0.1 eV lower in r²SCAN in 18 of 70 random defects, by 0.55 eV on average (19% of those formation energies) and up to 1.3. After two, a third round did so in 8 of 50 others, by 0.47 eV on average (23% of those formation energies) and up to 1.0. A state with fewer than two unpaired electrons had our DFT code's light search for lower electronic states, and its standard one lowered none of 180 such states. In 139 defects, VASP's r²SCAN levels on the same structures differed by 0.02 eV on average (0.8% of the first layer's HSE06 gap). In 73 cases drawn at random, a wider search from another seed found a passivated form over 0.1 eV lower in r²SCAN for 21, by up to 3.44 eV (74% of its binding energy). In 69 cases, VASP's r²SCAN binding energy on the same structures differed by 0.03 eV on average (0.5%).", "notes": ["The stack was built round an H atom at this site, so a larger passivant may have less room than one that was there as the insulator grew.", "In each charge the search preferred forms in which the passivant stays as a cap on that atom. One with other bonds can be lower.", "Bare: The defect may have further levels in its own layer's wider gap, since a charge whose orbital lies in the bands of Si can't be kept on it here.", "Bare: At a level outside the gap of Si, one of the two charges would in time give its carrier to those bands. It stays at the defect here, since this thin cell's gap is wider or its own atoms hold it.", "With the passivant: No other charge was run, as no form had an orbital at the defect that could take one in that range. This cell can't show a shallow level.", "With the passivant: The defect may have further levels in its own layer's wider gap, since a charge whose orbital lies in the bands of Si can't be kept on it here."], "conventions": "Edges, levels and orbitals count from each functional's own valence edge of Si, where that layer comes nearest to the bare defect. A built-in field makes that edge vary with depth, which moves any energy that changes the charge. A binding energy is what it takes to remove the passivant, and a reaction energy is negative where passivation gives energy off. A solid element has its r²SCAN structure, a dense k-mesh, and no spin unless it's Cr, Mn, Fe, Co or Ni. An energy at an edge or at mid-gap has the Fermi level there in Si, and each defect in its lowest held charge. Atoms keep their numbers in the clean stack, added ones follow those, and z runs across the layers. Each near atom is at its periodic image nearest the defect, so a bond may cross the cell's edge. An IAO charge is an atom's charge in our DFT code's intrinsic atomic orbitals.", "band_edges_eV": {"HSE06": {"Si": {"valence": 0.0, "conduction": 1.13}, "amorphous SiO₂": {"valence": -3.78, "conduction": 3.69}}, "HISS": {"Si": {"valence": 0.0, "conduction": 1.41}, "amorphous SiO₂": {"valence": -4.28, "conduction": 4.26}}, "TASK": {"Si": {"valence": 0.0, "conduction": 1.0}, "amorphous SiO₂": {"valence": -3.59, "conduction": 4.91}}, "r²SCAN": {"Si": {"valence": 0.0, "conduction": 0.76}, "amorphous SiO₂": {"valence": -3.2, "conduction": 3.16}}, "G₀W₀ from HSE06, in the bulk crystal, on HSE06's scale, with no like correction to the defect's levels": {"known_error": "G₀W₀'s edges aren't shown to be better than the hybrids'. It has no vertex terms or vibrations, its gap of Si is 1.41 eV, or 26% over the 1.12 measured at room temperature, and a start from r²SCAN made seven crystals' gaps 6 to 15% narrower.", "Si": {"valence": -0.55, "conduction": 0.86}}}, "binding_energy_eV": {"against a free SH radical": {"with both in charge 0": {"HSE06": 2.3, "HISS": 2.37, "r²SCAN": 2.45}, "at the valence edge": {"HSE06": 2.12, "HISS": 1.99, "r²SCAN": 2.45}, "at mid-gap": {"HSE06": 2.3, "HISS": 2.37, "r²SCAN": 2.45}, "at the conduction edge": {"HSE06": 2.3, "HISS": 2.37, "r²SCAN": 2.45}}}, "reaction_energy_at_mid-gap_eV": {"exchanging atoms with orthorhombic S₈ and H₂ molecules": {"HSE06": -0.96, "HISS": -1.14, "r²SCAN": -1.01}, "from H₂S, giving off 1/2 H₂": {"HSE06": -0.53, "HISS": -0.64, "r²SCAN": -0.72}}, "effect on the gap of Si": {"bare, it has a deep level in the gap; with the passivant, it is neutral across the gap": ["HSE06", "HISS"], "bare, it is neutral across the gap; with the passivant, it is neutral across the gap": ["r²SCAN"]}, "lowest_held_charges_as_the_Fermi_level_rises_through_that_gap": {"bare": {"HSE06": ["+1", "0"], "HISS": ["+1", "0"], "TASK": ["0"], "r²SCAN": ["0"]}, "passivated": {"HSE06": ["0"], "HISS": ["0"], "r²SCAN": ["0"]}}, "charge_transition_levels_eV": {"bare": {"+1/0": {"HSE06": 0.18, "HISS": 0.38, "TASK": -0.12, "r²SCAN": -0.2}, "0/−1": {"HSE06": 1.85, "HISS": 2.24, "TASK": 1.85, "r²SCAN": 1.53}}, "passivated": "No deep level was found."}, "agreement_of_the_functionals": {"spread_of_the_binding_energy_at_mid-gap": "0.15 eV, or 7% of HSE06's binding energy", "all_give_the_reaction_with_the_elements_one_sign": true, "all_give_one_effect_on_the_gap": false}, "bare_at_mid-gap_in_HSE06": [{"charge": "0", "net_spin_moment_mu_B": 1, "atoms": [{"atom": "Si147", "bonds_angstrom": {"O196": 1.635, "O199": 1.637, "O206": 1.639}, "bond_angles_degrees": [102.9, 113.1, 113.6], "iao_charge": 1.37, "iao_charge_in_the_clean_stack": 1.58}], "largest_move_of_a_host_atom_angstrom": {"within 5 Å": 0.06, "beyond": 0.05}, "hirshfeld_spins": {"Si147": 0.62}, "hyperfine_couplings_MHz": [{"atom": "Si147", "isotope": "Si-29", "isotropic": -1101.6, "principal_values": [-1214.5, -1045.4, -1044.9]}, {"atom": "O206", "isotope": "O-17", "isotropic": -75.4, "principal_values": [-101.0, -63.3, -61.8]}, {"atom": "O196", "isotope": "O-17", "isotropic": -61.9, "principal_values": [-85.7, -50.5, -49.5]}, {"atom": "O199", "isotope": "O-17", "isotropic": -51.9, "principal_values": [-76.5, -40.1, -39.1]}], "localised_orbitals": [{"eV": -0.68, "spin": "up", "filling": 1.0, "share_on_the_near_atoms": 0.95, "largest_shares": {"Si147": 0.57, "O206": 0.1, "O196": 0.09, "O199": 0.09}}], "included_correction_for_periodic_images_eV": 0.0}], "passivated_in_HSE06": [{"charge": "0", "net_spin_moment_mu_B": 0, "atoms": [{"atom": "S263", "bonds_angstrom": {"H264": 1.333, "Si147": 2.062}, "bond_angles_degrees": [92.6], "iao_charge": -0.31}, {"atom": "H264", "bonds_angstrom": {"S263": 1.333}, "iao_charge": 0.13}, {"atom": "Si147", "bonds_angstrom": {"O196": 1.623, "O199": 1.626, "O206": 1.63, "S263": 2.062}, "bond_angles_degrees": [102.5, 103.6, 105.4, 110.8, 114.4, 119.5], "iao_charge": 1.6, "iao_charge_in_the_clean_stack": 1.58}], "new_bonds_angstrom": {"Si147–S263": 2.06, "S263–H264": 1.33}, "largest_move_of_a_host_atom_angstrom": {"within 5 Å": 0.63, "beyond": 0.27}, "localised_orbitals": [{"eV": -2.27, "spin": "both", "filling": 1.0, "share_on_the_near_atoms": 0.62, "largest_shares": {"S263": 0.43}}], "included_correction_for_periodic_images_eV": 0.0, "near_atoms_angstrom": {"S263": [0.27, 0.0, 0.75], "H264": [0.91, -0.67, -0.21], "Si147": [-1.18, 0.68, -0.55], "O199": [-0.44, 0.65, -1.99], "O196": [-2.39, -0.39, -0.66], "O206": [-1.6, 2.11, 0.11], "O248": [2.27, 0.79, -1.52], "Si176": [0.98, 1.37, -2.32], "O227": [0.79, -2.42, -1.75], "O211": [0.76, -2.89, 0.92], "O200": [0.77, 2.84, -1.66], "Si159": [-2.65, -2.0, -0.67], "O190": [1.98, -0.48, 2.77], "O249": [-0.37, 0.48, 3.52], "Si168": [3.32, 1.41, -0.43], "Si182": [1.34, -3.34, -0.51], "O238": [-0.88, -2.06, 2.87], "Si156": [-1.08, 3.32, 1.09], "O208": [3.63, 0.24, 0.65], "Si161": [1.23, 0.72, 3.52], "O203": [1.66, 2.07, 2.78]}}], "hydrogen's_vibrations_in_r²SCAN": {"charge": "0", "stretches_with_only_that_bond's_atoms_moving_per_cm": [{"bond": "S263–H264", "length_angstrom": 1.335, "with_H": {"harmonic": 2735, "anharmonic_fundamental": 2639}, "with_D": {"harmonic": 1964, "anharmonic_fundamental": 1914}}]}, "higher_forms_with_the_passivant": {"charge 0": {"r²SCAN": [{"eV_higher": 0.12, "net_spin_moment_mu_B": 0, "new_bonds_angstrom": {"Si147–S263": 2.06, "S263–H264": 1.33}}, {"eV_higher": 0.21, "net_spin_moment_mu_B": 0, "new_bonds_angstrom": {"Si147–S263": 2.08, "S263–H264": 1.33}}]}}, "run_times": ["r²SCAN relaxation in our DFT code, 5 runs (261 to 262 atoms): 54 to 347 s each on 16 vCPUs (AMD EPYC).", "search of the defect's forms with the learned potential PET-MAD, 3 runs (261 to 263 atoms): 213 to 454 s each on 16 vCPUs (AMD EPYC).", "r²SCAN single point with a search for lower states in our DFT code, 4 runs (261 to 262 atoms): 105 to 1,019 s each on 16 vCPUs (AMD EPYC).", "r²SCAN rough single points on the proposed forms in our DFT code, 3 runs (261 to 263 atoms): 39 to 193 s each on 16 vCPUs (AMD EPYC, Intel Xeon).", "HSE06 relaxation in our DFT code, 4 runs (261 to 262 atoms): 18 to 27 s each on one H200.", "HSE06 single point with a search for lower states in our DFT code, 4 runs (261 to 262 atoms): 33 to 48 s each on one H200.", "HISS single point with a search for lower states in our DFT code, 4 runs (261 to 262 atoms): 49 to 62 s each on one H200.", "TASK single point with a search for lower states in our DFT code, 4 runs (261 to 262 atoms): 126 to 253 s each on 16 vCPUs (AMD EPYC).", "r²SCAN relaxation in our DFT code, 7 runs (263 atoms): 12 to 18 s each on one H100.", "relaxations with a learned potential, and not DFT, 2 runs (263 atoms): 4 to 10 s each on one shared H100.", "r²SCAN single point with a search for lower states in our DFT code (263 atoms): 14 s on one H100.", "HSE06 relaxation in our DFT code (263 atoms): 16 s on one H100.", "HSE06 single point with a search for lower states in our DFT code (263 atoms): 41 s on one H100.", "HISS single point with a search for lower states in our DFT code (263 atoms): 51 s on one H100.", "r²SCAN displacements of hydrogen in our DFT code (263 atoms): 372 s on 16 vCPUs (AMD EPYC 9755)."]}